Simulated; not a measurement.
{"formula": "Ca8AuSn2", "space_group": "C2/m", "property": "orbital make-up of the electronic states", "method": {"name": "r²SCAN, with Löwdin's projections of the states", "program": "our DFT code", "known_error": "In our tests on 61 crystals, our DFT code and VASP agreed within 0.05 eV on a centre and 1 point on a share nine times in ten, but another choice of orbitals often changes a share by 10 to 60% of itself, and typically moves a centre by 0.1 eV, or by 0.3 for an early metal's d and 0.7 for a metal's p."}, "notes": ["Our DFT code projects the states on free atoms' orbitals, made orthogonal by Löwdin's method, and our own script averages over energy, so counts and shares are approximate.", "A shell's centre is the mean energy of the middle 80% of its filled states, over all its element's atoms, and its marks are the means around their 10% and 90% points. Its count includes its share of the bonds, so a formally empty shell has one too.", "Energies are from the Fermi level, and states are counted down to −12 eV, or −17 for Sn 5s and Sn 5p. A shell may have gaps between its marks, so its centre is a mean and needn't be a level. Weight in a distant band can pull a mark far out, and the centre too.", "Densities of states are of both spins, and are converged to about 5%, except beside narrow peaks and in dips. Those at the Fermi level are averaged over about 0.1 eV, so beside a steep edge they take in its tail.", "The rest of the states lies in shells that aren't named, such as most elements' outer s, or in no orbital, as between the atoms. Most metals' empty p shells aren't projected on, so their neighbours' counts and shares take in part of that weight.", "The empty d shell of Ca is projected on for the shares, and not for the counts.", "The d shell of Ca is wide enough to take in part of the neighbours' states, so its weight at the Fermi level can be too high.", "These states are calculated without spin–orbit coupling, which would split Au 5d and Sn 5p."], "caution": "The crystal's structure or ground state is in some doubt; see the notes after the results.", "values": {"filled_shells": {"Au 5d": {"electrons_per_atom": 9.8, "centre_eV": -4.73, "lower_mark_eV": -4.8, "upper_mark_eV": -4.6}, "Sn 5s": {"electrons_per_atom": 1.7, "centre_eV": -7.45, "lower_mark_eV": -7.8, "upper_mark_eV": -5.1}, "Sn 5p": {"electrons_per_atom": 4.5, "centre_eV": -2.01, "lower_mark_eV": -3.1, "upper_mark_eV": -0.9}}, "states_at_the_fermi_level_per_eV_per_atom": 0.4, "mean_states_per_eV_per_atom_in_ranges_from_the_fermi_level": {"−1.5 to 0 eV": 0.46, "−0.3 to 0 eV": 0.33, "0 to 0.3 eV": 0.52, "0 to 1.5 eV": 0.94}, "shares_at_the_fermi_level_percent": {"Ca 3d": 64, "Sn 5p": 6, "Au 5d": 1, "the rest": 29}, "states_at_the_fermi_level_per_eV_per_atom_of_its_element": {"Ca 3d": 0.35, "Au 5d": 0.048, "Sn 5s": 0.007, "Sn 5p": 0.12}}, "structure": {"cell": {"a": 19.297, "b": 5.281, "c": 7.252, "beta": 107.41}, "sites": [["Ca", "4i", 0.0933, 0, 0.4283], ["Ca", "4i", 0.1529, 0, 0.9534], ["Ca", "4i", 0.2904, 0, 0.7038], ["Ca", "4i", 0.474, 0, 0.2044], ["Au", "2a", 0, 0, 0], ["Sn", "4i", 0.3144, 0, 0.2875]], "relaxed_in": "r²SCAN", "starting_structure": "a calculated one from the Alexandria database"}, "ground_state": {"method": "r²SCAN", "program": "our DFT code", "energy_above_hull_meV_per_atom": 50, "magnetic_order": "ferromagnetic", "kind_of_order_is_decided_in_this_method": false}, "notes_on_the_results": {"notes": ["Within 1.5 eV of the Fermi level the density of states, per eV and atom and averaged over about 0.1 eV, is highest (1.30) at the upper end of that range. Within 1.5 eV of the Fermi level it is lowest (0.20) at −1.35 eV.", "The remaining notes are on the crystal's structure and ground state.", "The magnetic order is undecided, since the lowest states are too close to rank with confidence. DFT often gives a metal weak moments that the real one lacks, so this one's may not be real."]}, "run_times": {"this_property": ["Our DFT code, r²SCAN single point with density of states, 4 runs (11 atoms, 1,690-point k-mesh for the density of states, spin-polarised): from 2.9 min (245 k-points) to 12 min (968 k-points) on 16 vCPUs (AMD EPYC), summing to 28 min.", "Of these, the runs added for the analysis of the shells (methods run: r²SCAN) used 3.3 vCPU-hours.", "Of these, the runs added for the analysis of the Fermi level (methods run: r²SCAN) used 4.0 vCPU-hours.", "A calculation may also rest on runs that weren't added for it."]}}